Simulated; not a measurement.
{"formula": "La2CrIr3As4", "space_group": "P-4m2", "property": "Mössbauer parameters", "of": {"nucleus": "193Ir"}, "method": {"name": "r²SCAN", "program": "dft", "known_error": "These runs use the DFT code's usual PAW data, as the ground state did."}, "notes": ["The hyperfine field rests on the calculated magnetic order, leaves out its orbital and dipolar parts, which can be as large, and isn't given as a value. It has hardly been tested at this nucleus, and may be several times off.", "Spin–orbit coupling is left out, which can move the gradients at and beside Ir. In our tests it moved some heavy elements' by next to nothing, and Bi's in Bi₂Se₃ by over half.", "The gradients are those of the magnetic state, whose order, uneven filling of the orbitals or slight distortion can give a site a gradient or an asymmetry that the structure's symmetry forbids.", "The gradient at Ir depends on how its open d shell is filled, which spin–orbit coupling, left out here, can change. In our tests on four salts of Fe with nearly degenerate d orbitals, the splittings were mostly 1.6 to 3 times too large.", "The remaining notes are on the crystal's structure and ground state.", "r²SCAN puts the magnetic metals Cr, Fe and Co too low in energy beside many of their compounds, so one that has been made can seem unstable, most of all where that element is among its competing phases.", "r²SCAN can give a metal moments that are too large, or that the real one lacks, and can choose the wrong order."], "structure": {"cell": {"a": 4.339, "c": 10.087}, "sites": [["La", "2g", 0, 0.5, 0.2588], ["Cr", "1a", 0, 0, 0], ["Ir", "1b", 0.5, 0.5, 0], ["Ir", "2g", 0, 0.5, 0.6137], ["As", "1c", 0.5, 0.5, 0.5], ["As", "1d", 0, 0, 0.5], ["As", "2g", 0, 0.5, 0.862]], "relaxed_in": "r²SCAN", "starting_structure": "a calculated one from the Alexandria database"}, "values": {"sites": {"Ir1": {"isomer_shift_mm_per_s": -0.99, "quadrupole_splitting_mm_per_s": -1.49, "Vzz_1e21_V_per_m2": -9.68, "asymmetry": 0, "Vzz_axis": "along c", "contact_hyperfine_field_T": null}, "Ir2": {"isomer_shift_mm_per_s": 0.17, "quadrupole_splitting_mm_per_s": -1.2, "Vzz_1e21_V_per_m2": -7.16, "asymmetry": 0.73, "Vzz_axis": "along c (towards a neighbouring As)", "contact_hyperfine_field_T": null}}, "mean_isomer_shift_mm_per_s": -0.22}, "ground_state": {"method": "r²SCAN", "program": "dft", "energy_above_hull_meV_per_atom": 82, "magnetic_order": "antiferromagnetic"}, "notes_on_the_results": {"notes": ["The parameters are for atoms at rest. Velocities are for the γ ray of 73 keV. The splitting has the sign of eQVzz, for the ground level's tabulated quadrupole moment Q of +751 mb (Stone, IAEA, INDC(NDS)-0833, 2021). A site's number counts its element's sites in the structure's order.", "At Ir1 the calculation gives a contact hyperfine field of size 53.6 T.", "At Ir2 the calculation gives a contact hyperfine field of size 15.0 T.", "By Löwdin's projections in the DFT code, Ir1's d orbitals hold 8.11 electrons, and dxy + dx²−y² − (dxz + dyz)/2 − dz² is −0.12, with z along the axis of Vzz; Ir2's d orbitals hold 8.09 electrons, and dxy + dx²−y² − (dxz + dyz)/2 − dz² is −0.15, with z along the axis of Vzz. These counts move charge from anions to cations, so they compare only between sites with like neighbours, and to about 0.03 electron. A positive imbalance makes Vzz more positive, but uneven p orbitals, which aren't counted, often outweigh it.", "The isomer shift is against Ir metal, from the density at the nucleus by a straight line that is fitted to the measured shifts of 7 sites. So few sites make the known error itself unsure, and five of them are complex ions, which we calculated in salts of our own choice."]}, "run_times": {"this_property": ["r²SCAN single point with electric field gradients (20 atoms, 484 k-points, spin-polarised): 63 s on 16 vCPUs (AMD EPYC).", "r²SCAN single point with electric field gradients on a coarser k-mesh as a check (20 atoms, 256 k-points, spin-polarised): 2.2 min on 4 vCPUs (Intel Xeon).", "r²SCAN single point (20 atoms, 256 k-points, spin-polarised): 2.3 min on 16 vCPUs (Intel Xeon).", "Together these used 63 vCPU-minutes."]}}